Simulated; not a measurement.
{"material": "amorphous SiO₂/largely crystalline HfO₂ with an oxide layer of 50% Ca and 50% Sn", "family": "dipole layers between amorphous silica and largely crystalline hafnia", "design": {"dopant": "Sn", "codopant": "Ca", "share": 50}, "added_cations_1e14_per_cm2": {"Ca": 3.63, "Sn": 3.63}, "method": "Learned potentials made this structure. NEP89 quenched the two films, and PET-MAD relaxed them, and then, with every mass set to 25 u, melted the middle of the stack at 5000 K, held it at 3200 K for 4.5 ps, cooled it to 1400 K in 9 ps and then to 100 K, and relaxed it. r²SCAN at 500 eV (PAW, Γ point, dipole correction) then relaxed it for up to 12 steps, towards 0.12 eV/Å. Atoms tagged 0 stayed where the potentials put them, and those tagged 2 moved as one body. The undoped stacks' and crystalline oxides' values were calculated beforehand in the DFT code, with the same PAW files. A threshold shift is the vacuum step of a blank, which is the same stack with a layer of HfO₂, less this stack's.", "check_against_measurements": "This method missed its check: for six elements, differences between mean shifts were 0.32 V off, where 0.25 was allowed and predicting no change gives 0.44. That supports a large change's direction, and not its size. The other quantities are unchecked. No measured shift was compared for Ca. No measured shift was compared for Sn.", "limits": "There is no silicon channel, gate metal or fixed charge, and the layer was put at the interface by hand. The potentials have no explicit long-range electrostatics. PET-MAD's energies favour large dipoles more than r²SCAN's do, so it probably exaggerates differences between layers. The slab's free faces can set its gap. The melt's height is fixed by an assumed volume for each oxide, which the added thickness mostly repeats.", "note": "This is one small glass. Its step scatters from glass to glass by 0.6 to 1.2 V, depending on the layer, so only the mean of many is a prediction. A state's shares are as the DFT code divides it among the atoms, and another division would give other shares.", "zero_of_the_shifts": "The blank only adds HfO₂ to HfO₂, which should shift nothing, yet its vacuum step lies 0.26 ± 0.05 V from that of the stack with no layer, for an unknown cause. So the zero of these shifts is unsure by about that much, and those from the blank were mostly more negative than the measured ones.", "threshold_shift_of_all_cells_V": {"mean": -0.522, "standard_error": 0.074, "cells": 123, "mean_from_the_stack_with_no_layer": -0.273}, "left_out_of_the_mean_because": "the gap was under 0.2 eV", "r2SCAN": {"vacuum_step_hafnia_less_silica_eV": -2.643, "slab_gap_eV": 0.064, "highest_filled_state_shares": {"O": 0.94, "Si": 0.04, "Hf": 0.0, "Sn": 0.01, "Ca": 0.01}, "lowest_empty_state_shares": {"O": 0.54, "Si": 0.01, "Hf": 0.02, "Sn": 0.42, "Ca": 0.01}, "threshold_shift_V": 0.257, "largest_force_left_eV_per_angstrom": 1.141, "dopants": {"Ca": {"effective_coordination_number": 5.0, "oxygen_bond_angstrom": 2.336, "share_of_its_oxygens_on_Si": 0.58, "share_of_its_oxygens_on_Hf": 0.47}, "Sn": {"effective_coordination_number": 4.42, "oxygen_bond_angstrom": 2.025, "share_of_its_oxygens_on_Si": 0.44, "share_of_its_oxygens_on_Hf": 0.5}}, "Si_O_Si_bridges": 42, "oxygens_on_one_Si": 13, "O_O_bonds": 0}, "structure_from_the_learned_potentials": {"cell_angstrom": [10.5, 10.5, 29.0], "elements": "O Si Si Si O O O Si O O O Si Si O Si O Si Si Si O Si O O Si O O O Si Si O O O O O Si O O Si O O Si O O O O Si O O Si O O O O Si O Si O O O Si Si O O Si O O O O O O O O Hf O O Hf O O O O Hf O O Hf Hf O Hf O O O Hf O Hf O O O O O Hf O Hf O O O Hf O O Hf O O Hf Hf O O Hf O O O O Hf Hf O O O O Hf O Hf O O Hf O O O Hf O O O Hf O Hf O O Hf Sn Sn Ca O O Ca O Sn O O Ca Sn O O O O O Ca O O", "tags": "11100011111001000110111001011001110001011000001100101011000001110010000121212211121221122211111221212111221211112122221122111122221211222222112111111111111111111111", "positions_angstrom": [[7.63, 5.082, 16.267], [3.88, 3.798, 11.564], [6.344, 7.413, 9.276], [1.159, 3.825, 6.052], [6.919, 7.622, 6.068], [6.469, 1.469, 6.29], [10.164, 4.151, 9.981], [9.241, 3.556, 11.185], [4.788, 2.381, 15.662], [2.121, 1.914, 16.316], [4.261, 7.232, 14.107], [8.874, 3.632, 6.378], [10.361, 4.846, 8.553], [2.549, 9.224, 13.564], [3.841, 4.795, 5.856], [1.033, 4.197, 7.639], [7.846, 0.888, 6.967], [0.54, 10.453, 9.463], [2.054, 10.042, 12.158], [4.77, 3.497, 5.457], [7.598, 6.189, 11.844], [10.279, 2.859, 12.244], [2.385, 5.034, 16.296], [8.081, 8.376, 6.952], [1.217, 0.791, 8.289], [8.427, 4.781, 11.868], [1.856, 8.238, 7.47], [3.791, 8.739, 14.522], [4.568, 9.894, 10.082], [8.982, 2.022, 6.671], [10.392, 9.069, 8.922], [8.628, 7.398, 12.125], [5.349, 8.427, 10.031], [6.934, 6.37, 10.362], [2.26, 1.358, 7.186], [3.602, 4.779, 7.455], [3.718, 9.927, 8.68], [8.953, 9.9, 15.47], [2.317, 4.683, 5.264], [8.106, 2.49, 10.66], [8.215, 0.953, 10.09], [7.567, 8.204, 8.511], [1.594, 2.268, 6.038], [10.159, 4.002, 5.426], [4.715, 6.122, 5.535], [6.066, 3.047, 6.34], [2.264, 3.46, 11.579], [9.849, 0.812, 10.093], [0.318, 7.854, 7.946], [0.245, 6.421, 8.719], [4.7, 2.726, 12.383], [8.157, 9.908, 6.411], [3.708, 9.921, 11.518], [4.162, 3.597, 8.398], [9.79, 0.794, 15.594], [4.932, 5.876, 13.533], [7.372, 3.883, 5.816], [3.384, 2.216, 7.999], [7.768, 0.681, 8.552], [3.17, 9.232, 7.303], [5.41, 7.195, 6.544], [4.156, 3.976, 9.951], [4.067, 5.278, 12.292], [1.367, 2.663, 12.645], [5.585, 6.609, 8.059], [2.811, 0.039, 6.41], [1.586, 10.074, 10.574], [9.612, 7.793, 6.825], [8.996, 4.578, 7.7], [4.389, 8.449, 6.612], [5.712, 3.369, 7.912], [4.969, 9.816, 14.358], [4.256, 0.059, 23.307], [4.064, 5.308, 19.87], [5.728, 0.06, 21.923], [5.088, 0.06, 19.74], [2.963, 8.817, 23.68], [8.248, 7.058, 21.728], [1.16, 7.109, 17.91], [6.544, 8.814, 20.135], [2.533, 1.77, 18.368], [8.252, 3.559, 21.729], [9.397, 1.81, 19.938], [4.256, 3.56, 23.31], [6.84, 5.312, 22.214], [4.059, 8.819, 19.738], [2.57, 5.291, 18.303], [5.723, 7.061, 21.92], [0.157, 1.809, 23.731], [0.156, 8.811, 23.733], [7.835, 1.771, 18.464], [9.048, 7.093, 17.895], [10.325, 3.588, 19.707], [8.923, 3.519, 18.131], [3.717, 6.998, 18.114], [3.003, 0.061, 21.722], [5.404, 8.808, 23.736], [1.368, 8.748, 20.026], [9.508, 3.559, 23.311], [6.527, 7.11, 18.214], [1.59, 5.314, 22.208], [3.826, 0.118, 18.015], [1.061, 3.501, 18.173], [4.072, 1.8, 19.883], [1.593, 1.812, 22.207], [0.472, 7.063, 21.918], [1.322, 5.371, 20.043], [6.843, 1.81, 22.216], [6.579, 1.907, 20.099], [1.363, 1.734, 20.083], [7.804, 8.848, 18.407], [10.476, 7.09, 19.592], [5.728, 3.561, 21.923], [9.349, 8.76, 19.815], [1.592, 8.812, 22.206], [0.477, 0.062, 21.917], [0.154, 5.311, 23.733], [5.401, 5.311, 23.736], [9.324, 5.39, 19.749], [5.064, 3.577, 19.715], [9.506, 7.06, 23.31], [8.254, 0.054, 21.73], [6.57, 5.297, 20.101], [7.339, 1.967, 16.425], [3.65, 3.525, 18.144], [10.472, 0.032, 19.639], [3.001, 3.562, 21.726], [9.511, 0.058, 23.309], [8.214, 5.312, 23.684], [8.217, 1.812, 23.685], [2.696, 8.813, 18.154], [2.961, 5.316, 23.679], [1.266, 10.466, 18.072], [6.275, 3.749, 18.108], [6.841, 8.81, 22.213], [2.996, 7.07, 21.724], [0.475, 3.562, 21.918], [2.964, 1.813, 23.679], [4.253, 7.062, 23.308], [5.404, 1.81, 23.736], [5.132, 7.05, 19.656], [8.991, 0.117, 18.243], [8.214, 8.81, 23.686], [7.762, 5.381, 18.335], [6.304, 3.655, 16.024], [10.314, 6.803, 16.132], [1.369, 10.414, 15.254], [0.451, 9.485, 12.673], [4.926, 4.772, 14.778], [5.682, 0.258, 16.206], [3.069, 8.85, 16.029], [3.125, 3.461, 15.405], [7.72, 9.367, 16.402], [7.79, 10.352, 11.232], [10.404, 2.89, 16.174], [9.07, 9.294, 12.33], [1.863, 1.104, 12.786], [1.535, 3.323, 14.135], [6.458, 0.064, 18.311], [8.234, 9.867, 13.992], [5.562, 0.613, 10.248], [5.526, 0.71, 12.486], [6.457, 6.131, 13.005], [10.188, 8.794, 15.642]]}, "structure_after_r2SCAN": {"cell_angstrom": [10.5, 10.5, 29.0], "elements": "O Si Si Si O O O Si O O O Si Si O Si O Si Si Si O Si O O Si O O O Si Si O O O O O Si O O Si O O Si O O O O Si O O Si O O O O Si O Si O O O Si Si O O Si O O O O O O O O Hf O O Hf O O O O Hf O O Hf Hf O Hf O O O Hf O Hf O O O O O Hf O Hf O O O Hf O O Hf O O Hf Hf O O Hf O O O O Hf Hf O O O O Hf O Hf O O Hf O O O Hf O O O Hf O Hf O O Hf Sn Sn Ca O O Ca O Sn O O Ca Sn O O O O O Ca O O", "tags": "11100011111001000110111001011001110001011000001100101011000001110010000121212211121221122211111221212111221211112122221122111122221211222222112111111111111111111111", "positions_angstrom": [[7.912, 4.983, 15.884], [3.804, 3.696, 11.506], [6.37, 7.383, 9.25], [1.159, 3.825, 6.052], [6.919, 7.622, 6.068], [6.469, 1.469, 6.29], [10.15, 4.126, 9.984], [9.241, 3.498, 11.174], [5.059, 2.361, 15.332], [2.391, 2.042, 16.072], [4.243, 7.218, 13.879], [8.874, 3.632, 6.378], [10.361, 4.846, 8.553], [2.492, 9.182, 13.523], [3.841, 4.795, 5.856], [1.033, 4.197, 7.639], [7.846, 0.888, 6.967], [0.553, 10.477, 9.446], [2.05, 9.907, 12.031], [4.77, 3.497, 5.457], [7.591, 6.101, 11.78], [10.272, 2.813, 12.26], [2.112, 5.298, 15.979], [8.081, 8.376, 6.952], [1.217, 0.791, 8.289], [8.42, 4.704, 11.887], [1.856, 8.238, 7.47], [3.806, 8.687, 14.352], [4.56, 9.809, 10.062], [8.982, 2.022, 6.671], [10.392, 9.069, 8.922], [8.568, 7.32, 12.171], [5.382, 8.382, 10.032], [6.992, 6.31, 10.292], [2.26, 1.358, 7.186], [3.602, 4.779, 7.455], [3.718, 9.927, 8.68], [9.376, 9.841, 15.124], [2.317, 4.683, 5.264], [8.1, 2.414, 10.707], [8.201, 0.9, 10.077], [7.567, 8.204, 8.511], [1.594, 2.268, 6.038], [10.159, 4.002, 5.426], [4.715, 6.122, 5.535], [6.066, 3.047, 6.34], [2.238, 3.197, 11.411], [9.831, 0.745, 10.141], [0.318, 7.854, 7.946], [0.245, 6.421, 8.719], [4.632, 2.699, 12.424], [8.157, 9.908, 6.411], [3.68, 9.688, 11.489], [4.162, 3.597, 8.398], [10.168, 0.722, 15.427], [4.861, 5.827, 13.373], [7.372, 3.883, 5.816], [3.384, 2.216, 7.999], [7.768, 0.681, 8.552], [3.17, 9.232, 7.303], [5.41, 7.195, 6.544], [4.18, 3.968, 9.954], [3.866, 5.165, 12.288], [1.36, 2.517, 12.566], [5.585, 6.609, 8.059], [2.811, 0.039, 6.41], [1.695, 10.431, 10.52], [9.612, 7.793, 6.825], [8.996, 4.578, 7.7], [4.389, 8.449, 6.612], [5.712, 3.369, 7.912], [4.971, 9.784, 14.262], [4.785, 0.104, 22.974], [4.506, 5.312, 19.528], [6.257, 0.105, 21.589], [5.553, 0.133, 19.43], [3.492, 8.861, 23.346], [8.777, 7.103, 21.394], [1.64, 7.213, 17.806], [7.034, 8.847, 19.792], [2.932, 1.856, 18.048], [8.78, 3.604, 21.396], [9.824, 1.839, 19.604], [4.785, 3.604, 22.976], [7.369, 5.357, 21.88], [4.564, 8.872, 19.49], [2.978, 5.373, 18.073], [6.252, 7.105, 21.587], [0.686, 1.854, 23.397], [0.685, 8.856, 23.399], [8.262, 1.769, 18.118], [9.616, 6.909, 17.273], [10.725, 3.613, 19.443], [9.36, 3.53, 17.796], [4.177, 7.057, 17.858], [3.531, 0.105, 21.388], [5.933, 8.853, 23.402], [1.826, 8.831, 19.754], [10.037, 3.604, 22.977], [7.049, 7.122, 17.886], [2.118, 5.359, 21.875], [4.247, 0.142, 17.703], [1.523, 3.571, 17.981], [4.519, 1.955, 19.406], [2.122, 1.856, 21.873], [1.001, 7.108, 21.584], [1.809, 5.438, 19.77], [7.372, 1.854, 21.882], [7.032, 1.916, 19.771], [1.816, 1.756, 19.772], [8.228, 8.875, 18.041], [10.897, 7.089, 19.473], [6.257, 3.605, 21.59], [9.789, 8.709, 19.37], [2.121, 8.857, 21.872], [1.006, 0.106, 21.583], [0.683, 5.356, 23.399], [5.93, 5.356, 23.402], [9.757, 5.437, 19.396], [5.575, 3.656, 19.456], [10.035, 7.105, 22.976], [8.783, 0.098, 21.396], [7.049, 5.33, 19.757], [7.691, 1.973, 16.127], [4.007, 3.727, 17.455], [10.896, 0.076, 19.352], [3.529, 3.607, 21.392], [10.04, 0.102, 22.976], [8.743, 5.357, 23.35], [8.746, 1.857, 23.351], [3.142, 8.895, 18.012], [3.489, 5.361, 23.346], [1.7, 10.548, 17.788], [6.685, 3.758, 17.803], [7.37, 8.855, 21.88], [3.525, 7.114, 21.39], [1.004, 3.607, 21.584], [3.493, 1.858, 23.345], [4.782, 7.107, 22.975], [5.933, 1.854, 23.402], [5.64, 7.087, 19.344], [9.418, 0.126, 17.946], [8.743, 8.854, 23.352], [8.213, 5.361, 17.895], [6.548, 3.6, 15.744], [11.256, 6.989, 16.029], [1.77, 10.542, 15.203], [0.633, 8.932, 12.061], [4.878, 4.866, 14.744], [6.092, 0.253, 15.883], [3.116, 8.668, 15.882], [3.351, 3.594, 15.201], [8.15, 9.323, 16.053], [7.769, 10.199, 11.118], [10.664, 2.902, 15.842], [9.223, 9.129, 11.948], [1.685, 0.92, 12.837], [1.699, 3.315, 13.98], [6.894, 0.061, 17.974], [8.742, 9.923, 13.654], [5.484, 0.581, 10.276], [5.511, 0.699, 12.404], [6.375, 5.982, 12.859], [10.64, 8.702, 15.257]]}, "run_times": ["melt and quench of 2 cells with the learned potential PET-MAD, 64 runs (164 atoms): 2,916 to 5,098 s each on 4 vCPUs (AMD EPYC, Intel Xeon).", "r²SCAN relaxation, 128 runs (164 atoms): 119 to 1,020 s each on 16 vCPUs (AMD EPYC, Intel Xeon).", "HSE06 single point, 2 runs (164 atoms): 821 to 843 s each on 16 vCPUs (Intel Xeon)."]}